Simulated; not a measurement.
{"property": "adsorption energy", "adsorbate": "AlMe2Cl", "adsorbate_name": "chlorodimethylaluminium", "adsorbate_formula": "C2H6AlCl", "surface": "bare hexagonal La₂O₃(0001)", "series": ["Adsorption of the methylaluminium chlorides on bare hexagonal La₂O₃(0001), changing the number of Cl", "Adsorption of compounds of Al on bare hexagonal La₂O₃(0001), changing the ligands", "Adsorption of AlMe2Cl on bare oxides, changing the oxide", "Adsorption of AlMe2Cl on hexagonal La₂O₃(0001), changing how the surface is ended"], "definition": "The energy of the slab with one adsorbate, less those of the relaxed clean slab and the free adsorbate, so that a negative one means binding. It has no zero-point, thermal or spin–orbit term.", "method": "Plane-wave PAW DFT, with a dipole correction and Gaussian smearing of 0.01 eV, extrapolated to none. r²SCAN+rVV10 relaxed the slabs at a cutoff of 570 eV with the Γ point. rev-vdW-DF2, RPBE-D3, HSE06-D3 and ωB97M-V are self-consistent single points on those structures, at 510 eV (570 for ωB97M-V). D3 is the dftd3 library's, with zero damping for RPBE and Becke–Johnson damping for HSE06. The free adsorbate is in a box, at Γ, relaxed from a conformer that the learned potential OrbMol chose. The DFT code's cutoffs are the middle of a smooth edge, and its single points have its search for lower electronic states. The slab's runs have no spin, and that with the adsorbate was tested for a magnetic state.", "slab": "The slab was cut from the bulk crystal, with 2 layers of five planes, of which the lowest is held. Its back is bare and relaxed. Its cell has 54 O and 36 La, and one adsorbate on one side, which is 0.83 per nm².", "search": "The learned potential PET-MAD with D3 and another learned potential proposed poses from 240 starts and 48 further moves. DFT took a few steps in 10 trials, and went on to relax 4. The search was for the whole molecule, and didn't look for its reactions, whose products may lie much lower. Starts were put in contact, so a barrier may lie between the gas and a structure here.", "known_errors": "Against 25 measured energies of small molecules on bare MgO, TiO₂ and ZnO, r²SCAN+rVV10 passed our check. It missed them by 0.12 eV on average (20% of their mean), always binding too strongly, and changes between like cases by 0.08 eV (23%). The other methods' errors in the energies were 9% in rev-vdW-DF2, 17% in RPBE-D3, 24% in HSE06-D3 and 19% in ωB97M-V. None of those adsorbates had Al or Cl, so this case counts as unchecked. In 76 adsorptions of molecules on silicon and, less often, its oxide and nitride, mostly weak ones, the mean differences from our values corrected to CCSD(T) were 8% (0.05 eV) for r²SCAN+rVV10, 10% for rev-vdW-DF2, 12% for ωB97M-V, 15% for RPBE-D3 and 17% for HSE06-D3. In 70 random cases, two searches that were at least as thorough as this one differed by over 0.05 eV in five (by up to 1.2 eV, or about 50%), and in a sixth only one of them found a minimum with the molecule whole. So a lower structure is missed in a few per cent or more. In 25 cases, 1.3 to 2 times the area moved the energy by 0.02 eV on average (1%), and 0.19 at most. In 27 cases on nine crystalline faces, a slab half as thick again moved it by 0.01 eV on average (1%) and 0.08 at most, but on rutile TiO₂(110) the thickness moved it by up to 0.3 eV (12%).", "notes": ["The energies count from a single molecule, but its vapour can be largely dimers or larger clusters, from which it would bind less strongly."], "adsorption_energy_eV": {"r²SCAN+rVV10": -2.87, "rev-vdW-DF2": -2.46, "RPBE-D3": -2.26, "HSE06-D3": -3.17, "ωB97M-V": -2.9}, "agreement": "The 5 functionals agree on the sign. They span 0.91 eV, or 32% of r²SCAN+rVV10's value.", "the_same_from_half_of_[AlMe2Cl]2_eV": {"r²SCAN+rVV10": -2.15, "rev-vdW-DF2": -1.82, "RPBE-D3": -1.69, "HSE06-D3": -2.46, "ωB97M-V": -2.21}, "log10_of_the_desorption_rate_per_s": {"about": "Only an estimate, which takes the binding energy for the barrier. Its prefactor of 1e16 per second is assumed, and could be off by two or three powers of ten. Each 0.1 eV of error in the energy is about another, and r²SCAN+rVV10 mostly binds too strongly, so the true rate is probably higher, and may lie outside the range. A reaction may come first.", "150 °C": {"r²SCAN+rVV10": -18, "range_over_the_functionals": [-22, -11]}, "300 °C": {"r²SCAN+rVV10": -9, "range_over_the_functionals": [-12, -4]}}, "in_r²SCAN+rVV10": {"geometry": {"about": "A bond here is a distance within 0.4 Å of the sum of two covalent radii, or 0.3 Å with H.", "binding": "Its Al is bonded to 1 O of the surface; its Cl is bonded to 1 La of the surface; 2 of its C are each bonded to 1 La of the surface.", "bonds_to_the_surface": {"adsorbate Al (which had bonds to 2 C and 1 Cl) to surface O (which had bonds to 3 La)": {"ang": [1.79], "bond_index_ICOBI": [0.57]}, "adsorbate Cl (which had bonds to 1 Al) to surface La (which had bonds to 6 O)": {"ang": [3.05], "bond_index_ICOBI": [0.31]}, "adsorbate C (which had bonds to 1 Al and 3 H) to surface La (which had bonds to 6 O)": {"ang": [3.14, 3.15], "bond_index_ICOBI": [0.1, 0.1]}}, "height_of_its_lowest_Al_over_the_outermost_O_ang": 2.0, "its_most_changed_bonds_free_and_adsorbed_ang": {"Al–Cl": [[2.112, 2.224]], "Al–C": [[1.937, 1.979], [1.937, 1.979]]}, "angles_free_and_adsorbed_deg": {"at its bonded Al": [[116.4, 116.5, 127.1], [110.6, 110.7, 117.9]]}, "largest_move_in_the_slab_but_for_H_ang": {"O": 0.19}, "shortest_distance_to_its_periodic_images_ang": 6.57}, "parts_of_the_energy_eV": {"straining_the_slab": 0.33, "straining_the_adsorbate": 0.53, "joining_the_two_in_those_shapes": -3.73}, "rVV10's_term_within_the_whole_eV": -0.4, "bader_charges_e": {"net_on_the_adsorbate's_atoms": 0.02, "at_its_closest_bonds_before_and_after": {"adsorbate Al (which had bonds to 2 C and 1 Cl)": [2.36, 2.44], "surface O (which had bonds to 3 La)": [-1.38, -1.55], "adsorbate Cl (which had bonds to 1 Al)": [-0.85, -0.84], "adsorbate C (which had bonds to 1 Al and 3 H)": [-0.77, -0.76]}}, "dipole_of_the_free_adsorbate_debye": 2.09, "shift_of_the_vacuum_level_on_adsorption_eV": 0.65, "structure": {"about": "In Å, from the slab's nearest atom, with z along the outward normal.", "cell_ang": [[11.786, 0.0, 0.0], [-5.893, 10.207, 0.0], [0.0, 0.0, 31.0]], "adsorbate": ["Al 0.00 -0.11 1.78", "C -1.70 -0.95 2.35", "H -2.61 -0.44 2.03", "H -1.73 -0.94 3.44", "H -1.80 -2.01 2.07", "C 1.69 -0.96 2.35", "H 1.79 -2.01 2.07", "H 1.73 -0.95 3.45", "H 2.61 -0.44 2.03", "Cl 0.00 2.06 2.30"], "nearest_atoms_of_the_slab": ["O 0.00 0.00 0.00", "O -3.96 0.04 -0.22", "O 3.96 0.04 -0.22", "O 1.97 -3.39 -0.23", "O -1.97 -3.39 -0.23", "La -2.04 -1.13 -0.77", "La 2.03 -1.13 -0.77", "La 0.00 2.36 -0.74", "O -1.99 3.46 -0.31", "O 1.99 3.46 -0.31"]}}, "orbital_levels_from_the_vacuum_eV": {"about": "A thin slab's edges differ from a thick crystal's, and may be those of either face. An empty level within 1.2 eV of the vacuum is left out.", "r²SCAN+rVV10": {"clean_slab_over_the_whole_zone": {"highest_filled": -5.74, "lowest_empty": -1.34}, "free_adsorbate": {"highest_filled": -6.88}, "clean_slab_on_the_mesh": {"highest_filled": -5.81, "lowest_empty": -1.34}, "with_the_adsorbate_on_the_mesh": {"highest_filled": -6.43, "lowest_empty": -1.99, "shares_of_those_on_the_adsorbate": [0.34, 0.0]}}, "HSE06": {"clean_slab_over_the_whole_zone": {"highest_filled": -6.36}, "free_adsorbate": {"highest_filled": -7.51}, "clean_slab_on_the_mesh": {"highest_filled": -6.44}, "with_the_adsorbate_on_the_mesh": {"highest_filled": -7.05, "lowest_empty": -1.68, "shares_of_those_on_the_adsorbate": [0.66, 0.01]}}}, "runs_below": "They are those on the slab with its adsorbate, and any that ran out of memory. The references' had like inputs, and are left out with their warnings. The first steps were stopped after six on purpose, which the DFT code can call a failure.", "run_times": ["relaxations with a learned potential, and not DFT (100 atoms): 30 s on one shared H100.", "search for poses with the learned potential PET-MAD-S 1.6.0 and D3 (100 atoms): 746 s on 16 vCPUs (Intel Xeon).", "r²SCAN+rVV10 first steps from several poses in the DFT code, 3 runs (100 atoms): 171 to 542 s each on 8 vCPUs (AMD EPYC).", "r²SCAN+rVV10 relaxation, 3 runs (100 atoms): 132 to 177 s each on 8 vCPUs (AMD EPYC).", "r²SCAN+rVV10 single point (100 atoms): 247 s on 8 vCPUs (AMD EPYC).", "rev-vdW-DF2 and RPBE single points (100 atoms): 85 s on 8 vCPUs (AMD EPYC).", "HSE06 single point (100 atoms): 14 s on one H200.", "ωB97M-V single point (100 atoms): 23 s on one H200.", "run in the DFT code that needed more memory: 62 s on 8 vCPUs (AMD EPYC)."]}